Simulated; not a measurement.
{"formula": "Rb2ZrH6", "space_group": "Ama2", "property": "electric field gradients and quadrupole couplings", "method": {"name": "r²SCAN", "program": "dft", "known_error": "In our tests on 74 crystals, 83 quadrupole couplings of various elements lay typically 10% from the measured ones, and within 25% four times in five, though small ones can be far off."}, "notes": ["The gradients are for atoms at rest. Vzz is the tensor's principal value of largest size. A coupling is the size of eQVzz/h, for the isotope's tabulated quadrupole moment Q (Stone, IAEA, INDC(NDS)-0833, 2021). A site's number counts its element's sites in the structure's order.", "Our tests had no ²H.", "The remaining notes are on the crystal's structure and ground state.", "The gap in r²SCAN is typically 20 to 30% too narrow, by our tests."], "caution": "Some of these results are doubtful; see the notes after them.", "structure": {"cell": {"a": 6.529, "b": 11.951, "c": 6.735}, "sites": [["Rb", "8c", 0.0022, 0.1632, 0], ["Zr", "4b", 0.25, 0.4635, 0.0301], ["H", "4a", 0, 0, 0.3238], ["H", "4b", 0.25, 0.3239, 0.1751], ["H", "4b", 0.25, 0.3357, 0.8409], ["H", "4b", 0.25, 0.4879, 0.3187], ["H", "8c", 0.0498, 0.0899, 0.5904]], "relaxed_in": "r²SCAN", "starting_structure": "a guess, made by putting other elements into another crystal's structure, and relaxing or resizing it with learned potentials"}, "values": {"sites": {"Rb": {"Vzz_1e21_V_per_m2": 8.0, "asymmetry": 0.57, "Vzz_axis": "at 70° to the line to its nearest atom, an H", "isotope": "87Rb", "quadrupole_coupling_size_MHz": 25.8, "highest_NQR_line_MHz": 13.6}, "Zr": {"Vzz_1e21_V_per_m2": 5.43, "asymmetry": 0.96, "isotope": "91Zr", "quadrupole_coupling_size_MHz": 23.1, "highest_NQR_line_MHz": 6.15}, "H1": {"Vzz_1e21_V_per_m2": -0.34, "asymmetry": 0.5, "isotope": "2H", "quadrupole_coupling_size_MHz": 0.023, "highest_NQR_line_MHz": 0.02}, "H2": {"Vzz_1e21_V_per_m2": 0.58, "asymmetry": 0.0, "isotope": "2H", "quadrupole_coupling_size_MHz": 0.04, "highest_NQR_line_MHz": 0.03}, "H3": {"Vzz_1e21_V_per_m2": 0.5, "asymmetry": 0.03, "isotope": "2H", "quadrupole_coupling_size_MHz": 0.034, "highest_NQR_line_MHz": 0.026}, "H4": {"Vzz_1e21_V_per_m2": 0.54, "asymmetry": 0.04, "isotope": "2H", "quadrupole_coupling_size_MHz": 0.037, "highest_NQR_line_MHz": 0.028}, "H5": {"Vzz_1e21_V_per_m2": 0.47, "asymmetry": 0.9, "isotope": "2H", "quadrupole_coupling_size_MHz": 0.033, "highest_NQR_line_MHz": 0.032}}}, "ground_state": {"method": "r²SCAN", "program": "dft", "energy_above_hull_meV_per_atom": 0, "magnetic_order": "none"}, "notes_on_the_results": {"notes": ["Where the asymmetry is near 1, Vzz's sign and axis say little.", "The remaining notes are on the crystal's structure and ground state.", "The crystal's relaxation began in space group Cc with 18 atoms in the primitive cell, and ended within 0.03 Å of the higher symmetry of space group Ama2."]}, "run_times": {"this_property": ["r²SCAN single point with electric field gradients (18 atoms, 144 k-points): 4 s on 16 vCPUs (AMD EPYC)."]}}